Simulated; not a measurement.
{"material": "amorphous Si₆₁K₃₀Na₉ oxide", "nominal_atomic_percent": {"K": 12.42, "Na": 3.73, "O": 58.59, "Si": 25.26}, "how_its_cells_were_made": "The learned potential PET-MAD-S 1.6 cooled 6 melts of about 99 atoms (starting temperature 3700 to 4200 K) at 80 to 93 K/ps, with its pressure corrected to DFT's, to 45% of their starting temperature, and then to 300 K in a few ps. VASP, in r²SCAN+rVV10 without spin, then relaxed each glass's atoms and volume at 0 K. Springs kept the hot anions from pairing. So fast a quench leaves more disorder than a real glass has, and the composition may really crystallise or unmix.", "cell": "Number 5 of 6. One cell's values scatter about the glass's.", "atoms_in_the_cell": {"K": 12, "Na": 4, "O": 58, "Si": 25}, "structure": {"method": "A learned potential's quench, last relaxed in r²SCAN+rVV10 by our DFT code.", "cubic_cell_side_angstrom": 11.684, "positions_angstrom": {"K": [[10.91, 5.1, 0.91], [8.92, 2.45, 2.61], [3.87, 10.1, 4.25], [11.24, 8.6, 6.15], [9.03, 0.51, 7.24], [0.91, 3.46, 8.49], [11.25, 9.72, 9.56], [7.48, 5.06, 9.9], [5.3, 1.84, 8.5], [0.2, 11.35, 4.06], [7.17, 8.81, 8.98], [3.48, 4.27, 10.89]], "Na": [[5.34, 6.48, 7.42], [8.47, 7.27, 2.31], [3.55, 9.62, 7.53], [10.96, 6.16, 8.93]], "O": [[0.91, 1.21, 1.87], [8.72, 10.53, 9.6], [7.19, 7.88, 6.34], [6.72, 11.59, 3.15], [1.38, 3.07, 0.47], [6.6, 1.78, 1.27], [10.33, 7.55, 1.04], [8.3, 9.52, 2.18], [1.13, 8.42, 0.55], [2.97, 1.24, 4.6], [11.35, 11.05, 7.22], [8.97, 11.52, 0.42], [1.48, 1.26, 6.87], [9.39, 7.45, 7.81], [5.0, 9.21, 10.69], [2.84, 1.95, 9.49], [8.1, 10.29, 5.24], [0.84, 5.76, 3.44], [9.55, 1.3, 9.88], [3.57, 7.23, 11.66], [4.46, 0.94, 2.54], [10.32, 3.98, 9.99], [1.15, 3.01, 4.99], [10.93, 10.11, 1.48], [8.34, 3.0, 11.5], [1.77, 5.7, 9.49], [1.98, 11.16, 8.68], [10.71, 2.13, 0.26], [6.54, 9.14, 3.96], [2.69, 7.42, 2.41], [3.39, 3.06, 6.42], [3.52, 11.41, 10.79], [5.56, 11.05, 0.8], [7.11, 0.85, 10.56], [7.56, 2.79, 7.46], [3.64, 5.33, 5.08], [2.98, 6.59, 7.26], [1.07, 5.26, 5.85], [10.56, 4.37, 4.9], [7.71, 5.5, 7.27], [5.45, 6.78, 9.7], [3.41, 9.61, 1.08], [2.03, 10.47, 6.09], [9.26, 11.41, 3.16], [0.34, 8.36, 3.06], [3.15, 8.1, 9.26], [8.0, 4.09, 5.08], [1.01, 0.58, 10.86], [5.8, 3.19, 10.75], [0.22, 3.58, 2.89], [2.86, 3.03, 2.64], [5.68, 4.36, 6.4], [4.87, 3.06, 4.24], [9.0, 5.19, 2.87], [9.11, 6.52, 5.23], [2.11, 7.5, 4.93], [5.56, 9.86, 6.44], [0.74, 7.8, 8.19]], "Si": [[5.89, 0.48, 1.91], [2.68, 8.16, 0.96], [0.43, 4.43, 4.44], [7.76, 10.36, 3.58], [8.45, 6.87, 6.69], [8.58, 0.1, 10.51], [4.35, 7.73, 10.29], [0.55, 1.63, 0.29], [9.16, 5.07, 4.43], [1.22, 11.31, 7.17], [7.33, 4.05, 6.57], [6.87, 2.25, 11.39], [1.47, 7.24, 3.46], [9.76, 2.7, 10.7], [9.41, 10.65, 1.71], [11.45, 8.54, 1.49], [2.03, 7.0, 8.63], [1.37, 2.8, 2.12], [4.41, 3.97, 5.52], [4.36, 10.36, 11.66], [6.76, 9.29, 5.59], [2.41, 6.15, 5.83], [2.38, 0.52, 9.89], [2.21, 2.13, 5.77], [3.84, 2.06, 3.49]]}}, "density": {"method": "The volume that VASP's r²SCAN+rVV10 gave after the learned potential's quench.", "known_error": "It was 4% from the measured density (root mean square) in 45 oxide glasses and dense films.", "g_per_cm3": 2.28}, "thermal_conductivity": {"method": "Calculated by the harmonic theory of Allen and Feldman, in r²SCAN+rVV10 without spin, by our plane-wave PAW DFT code. That relaxed the cell's atoms again at its volume, to 0.003 eV/Å, and found its force constants by perturbation theory, at 500 eV and Γ. They were interpolated to 4×4×4 wavevectors, with the long-ranged forces of the Born charges. A mode's diffusivity sums its couplings to the others by the heat flux, and we gave that sum's delta function a Gaussian's standard deviation of 1.3 meV, which is four spacings of the lower half of the modes. The modes have Bose–Einstein statistics, and the structure is frozen at every temperature. Anharmonicity, the long free paths of sound waves, any electrons' heat and a film's interfaces are left out.", "known_error": "It usually reads low, and it failed its check on films. For about 55 bulk oxide glasses at room temperature, it gave a median 0.8 of the measured value, and 0.65 to 1.1 for eight in ten. About a quarter of those were measured as diffusivities, which we multiplied by our own heat capacities. For 19 oxide and nitride films the median was 0.8 too, but that range was 0.5 to 1.6, and it predicted the changes between one laboratory's films no better than assuming none. In–Zn and In–Ga–Zn oxides read 0.45 to 0.75, and no oxide of Hf or Zr could be checked. Other temperatures are nearly unchecked, and the cold values can be much lower still, as Si₃N₄'s was at 100 K.", "at_300_k_w_per_m_k": 0.613, "along_x_y_and_z_at_300_k_w_per_m_k": [0.667, 0.585, 0.586], "by_temperature_w_per_m_k": {"100 K": 0.366, "150 K": 0.464, "200 K": 0.529, "250 K": 0.577, "300 K": 0.613, "400 K": 0.663, "500 K": 0.695, "600 K": 0.717}}, "dielectric_response": {"method": "Perturbation theory in r²SCAN+rVV10 by our DFT code, on a shifted 2×2×2 mesh, with the ions' part from the harmonic modes at Γ. One soft mode can dominate that part in a cell.", "known_error": "These weren't themselves checked against measurements. In 356 oxide cells both constants were a median 2% above those of a method in VASP, whose static constant erred by about 25% against measured oxides. That one was 1.6 to 1.8 times too high for five of nine films with much La or Zr, and only 0.4 to 0.6 of the four highest measured constants, those of Nb₂O₅, SrTa₂O₆, LaLuO₃ and a bismuth borate.", "electronic_dielectric_constant": 2.18, "static_dielectric_constant": 5.51, "mean_born_charges_e": {"K": 1.16, "Na": 1.06, "O": -1.59, "Si": 2.96}}, "run_times": ["r²SCAN+rVV10 relaxation, perturbation theory with a field and Allen–Feldman sums in our DFT code (99 atoms): 507 s on 16 vCPUs (AMD EPYC)."]}